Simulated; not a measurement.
{"formula": "K3UGe2O8", "space_group": "P-3m1", "property": "electric field gradients and quadrupole couplings", "method": {"name": "r²SCAN+U (U = 1 eV on uranium)", "program": "dft", "known_error": "In our tests on 74 crystals, none a known magnet or with a U, 83 quadrupole couplings lay typically 10% from the measured ones, but small ones can be far off, and in four salts with nearly degenerate d orbitals Fe's Mössbauer splittings were mostly 1.6 to 3 times too large."}, "notes": ["The gradients are for atoms at rest. Vzz is the tensor's principal value of largest size. A coupling is the size of eQVzz/h, for the isotope's tabulated quadrupole moment Q (Stone, IAEA, INDC(NDS)-0833, 2021). A site's number counts its element's sites in the structure's order.", "Spin–orbit coupling is left out, which can move the gradients at and beside U. In our tests it moved some heavy elements' by next to nothing, and Bi's in Bi₂Se₃ by over half.", "The gradients are those of the magnetic state, whose order, uneven filling of the orbitals or slight distortion can give a site a gradient or an asymmetry that the structure's symmetry forbids. Where it makes a site's atoms differ, the largest is given. An NQR line leaves out the hyperfine field of that order, which would split it.", "The remaining notes are on the crystal's structure and ground state.", "The ground state's moments on uranium are the spins alone, without the orbital moments that spin–orbit coupling brings. The real moments on uranium, and their order, may be quite different, or they may vanish.", "In our tests on UO₂, CeO₂ and CeF₃, the gap in r²SCAN+U was about 1 to 3 eV too narrow (against the measured gaps in Chen and Kaltsoyannis, J. Phys. Chem. C 126, 11426, 2022; Lukens et al., Chemical Science, 2023; and Itoh et al., Journal of Luminescence, 2009).", "With spin–orbit coupling a gap in r²SCAN+U is usually too narrow, so it needn't be nearer the real one than the gap without.", "r²SCAN+U can choose the wrong magnetic order, or give one to a crystal that really has none."], "caution": "The crystal's structure or ground state is in some doubt; see the notes after the results.", "structure": {"cell": {"a": 5.838, "c": 7.615}, "sites": [["K", "1a", 0, 0, 0], ["K", "2d", "1/3", "2/3", 0.3063], ["U", "1b", 0, 0, 0.5], ["Ge", "2d", "1/3", "2/3", 0.7638], ["O", "2d", "1/3", "2/3", 0.9835], ["O", "6i", 0.1729, 0.8271, 0.6631]], "relaxed_in": "r²SCAN+U (U = 1 eV on uranium)", "starting_structure": "a calculated one from the Alexandria database"}, "values": {"sites": {"K1": {"Vzz_1e21_V_per_m2": 0.29, "asymmetry": 0.0, "Vzz_axis": "along c", "isotope": "39K", "quadrupole_coupling_size_MHz": 0.425, "highest_NQR_line_MHz": 0.212}, "K2": {"Vzz_1e21_V_per_m2": -1.67, "asymmetry": 0.0, "Vzz_axis": "along c (towards a neighbouring O)", "isotope": "39K", "quadrupole_coupling_size_MHz": 2.43, "highest_NQR_line_MHz": 1.22}, "U": {"Vzz_1e21_V_per_m2": null}, "Ge": {"Vzz_1e21_V_per_m2": -13.3, "asymmetry": 0.0, "isotope": "73Ge", "quadrupole_coupling_size_MHz": 63.2, "highest_NQR_line_MHz": 10.5}, "O1": {"Vzz_1e21_V_per_m2": 11.0, "asymmetry": 0.0, "isotope": "17O", "quadrupole_coupling_size_MHz": 6.78, "highest_NQR_line_MHz": 2.03}, "O2": {"Vzz_1e21_V_per_m2": 8.07, "asymmetry": 0.01, "isotope": "17O", "quadrupole_coupling_size_MHz": 5.0, "highest_NQR_line_MHz": 1.5}}}, "ground_state": {"method": "r²SCAN+U", "program": "dft", "energy_above_hull_meV_per_atom": 51, "magnetic_order": "antiferromagnetic", "kind_of_order_is_decided_in_this_method": false}, "notes_on_the_results": {"notes": ["In 10²¹ V/m², Vzz comes out as +4.8 (asymmetry 0.00) at U. That isn't given as a value, since the f shell may be partly filled, and this calculation can't be relied on for which of its orbitals are filled.", "The remaining notes are on the crystal's structure and ground state.", "The magnetic order is undecided, since the lowest states are too close to rank with confidence.", "The gap depends on the order: in r²SCAN+U and on the same k-points, another state, with a net moment of 1.0 μB per formula unit, has a gap that is 0.09 eV narrower.", "The electrons with a U may settle in several states, and this is the lowest that a search found in this cell."]}, "run_times": {"this_property": ["r²SCAN+U single point with electric field gradients (28 atoms, 120 k-points, spin-polarised): 2.0 min on 16 vCPUs (Intel Xeon)."]}}